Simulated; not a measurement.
{"material": "amorphous SiO₂/largely crystalline HfO₂ with an oxide layer of 50% Nb and 50% Zr", "family": "dipole layers between amorphous silica and largely crystalline hafnia", "design": {"dopant": "Nb", "codopant": "Zr", "share": 50}, "added_cations_1e14_per_cm2": {"Nb": 3.63, "Zr": 3.63}, "method": "Learned potentials made this structure. NEP89 quenched the two films, and PET-MAD relaxed them, and then, with every mass set to 25 u, melted the middle of the stack at 5000 K, held it at 3200 K for 4.5 ps, cooled it to 1400 K in 9 ps and then to 100 K, and relaxed it. r²SCAN at 500 eV (PAW, Γ point, dipole correction) then relaxed it for up to 12 steps, towards 0.12 eV/Å. Atoms tagged 0 stayed where the potentials put them, and those tagged 2 moved as one body. The undoped stacks' and crystalline oxides' values were calculated beforehand in the DFT code, with the same PAW files. A threshold shift is the vacuum step of a blank, which is the same stack with a layer of HfO₂, less this stack's.", "check_against_measurements": "This method missed its check: for six elements, differences between mean shifts were 0.32 V off, where 0.25 was allowed and predicting no change gives 0.44. That supports a large change's direction, and not its size. The other quantities are unchecked. No measured shift was compared for Nb. No measured shift was compared for Zr.", "limits": "There is no silicon channel, gate metal or fixed charge, and the layer was put at the interface by hand. The potentials have no explicit long-range electrostatics. PET-MAD's energies favour large dipoles more than r²SCAN's do, so it probably exaggerates differences between layers. The slab's free faces can set its gap. The melt's height is fixed by an assumed volume for each oxide, which the added thickness mostly repeats.", "note": "This is one small glass. Its step scatters from glass to glass by 0.6 to 1.2 V, depending on the layer, so only the mean of many is a prediction. A state's shares are as the DFT code divides it among the atoms, and another division would give other shares.", "zero_of_the_shifts": "The blank only adds HfO₂ to HfO₂, which should shift nothing, yet its vacuum step lies 0.26 ± 0.05 V from that of the stack with no layer, for an unknown cause. So the zero of these shifts is unsure by about that much, and those from the blank were mostly more negative than the measured ones. This layer's mean shift is negative from the blank and positive from the stack with no layer, so the calculation doesn't show which way it moves a threshold.", "threshold_shift_of_all_cells_V": {"mean": -0.132, "standard_error": 0.067, "cells": 126, "mean_from_the_stack_with_no_layer": 0.133}, "r2SCAN": {"vacuum_step_hafnia_less_silica_eV": -1.957, "slab_gap_eV": 3.697, "highest_filled_state_shares": {"O": 0.95, "Si": 0.0, "Hf": 0.02, "Nb": 0.01, "Zr": 0.02}, "lowest_empty_state_shares": {"O": 0.32, "Si": 0.01, "Hf": 0.03, "Nb": 0.62, "Zr": 0.02}, "threshold_shift_V": 0.991, "largest_force_left_eV_per_angstrom": 0.179, "dopants": {"Nb": {"effective_coordination_number": 4.37, "oxygen_bond_angstrom": 1.895, "share_of_its_oxygens_on_Si": 0.33, "share_of_its_oxygens_on_Hf": 0.44}, "Zr": {"effective_coordination_number": 5.36, "oxygen_bond_angstrom": 2.079, "share_of_its_oxygens_on_Si": 0.33, "share_of_its_oxygens_on_Hf": 0.67}}, "Si_O_Si_bridges": 39, "oxygens_on_one_Si": 18, "O_O_bonds": 0}, "HSE06_on_that_structure": {"vacuum_step_hafnia_less_silica_eV": -2.091, "slab_gap_eV": 4.802}, "structure_from_the_learned_potentials": {"cell_angstrom": [10.5, 10.5, 29.0], "elements": "O Si Si Si O O O Si O O O O O O O Si O O Si Si O O Si O O Si O O Si O Si O Si O Si O O O Si O O O O O Si Si O O O Si O O O O Si O O Si O O O O O Si O Si O Si Si Si O O O O Hf O O O Hf Hf O Hf O Hf Hf O O Hf O O O O Hf O O O O Hf Hf O O O Hf O O Hf O O O O Hf O Hf Hf O O Hf Hf Hf O O O O O O O O O Hf O O Hf Hf Hf Hf O O O O Hf O O O O O Nb O O Nb O Zr O Nb O Zr Nb O O O O O O O O Zr O O Zr O O", "tags": "00010101100101010011101101110001011110000001000010010101011110101100010112121211111222221212111212222222112122211212121121221211112122121122211111111111111111111111111111", "positions_angstrom": [[7.743, 0.365, 5.404], [9.655, 6.299, 8.023], [7.18, 1.645, 6.28], [0.266, 5.5, 12.804], [1.966, 5.513, 5.606], [2.781, 4.199, 9.474], [10.245, 7.582, 7.238], [2.693, 9.305, 10.096], [2.438, 0.32, 10.568], [6.762, 8.245, 5.21], [7.498, 1.3, 7.858], [10.345, 0.983, 10.917], [8.402, 5.485, 7.373], [3.677, 4.144, 12.006], [0.429, 5.288, 7.945], [0.481, 8.532, 12.018], [3.124, 0.401, 6.631], [3.268, 7.054, 7.369], [5.109, 7.504, 10.474], [2.376, 4.017, 11.016], [9.207, 4.944, 12.817], [9.973, 4.476, 5.653], [8.051, 4.198, 11.895], [6.703, 7.684, 10.088], [5.882, 6.712, 7.197], [9.609, 5.368, 16.916], [9.173, 6.795, 9.511], [7.262, 10.228, 9.982], [1.796, 0.036, 7.501], [5.55, 1.588, 6.08], [4.544, 6.226, 7.955], [1.737, 8.354, 10.993], [3.195, 3.532, 8.047], [0.096, 7.081, 12.636], [9.468, 1.656, 12.119], [9.655, 8.999, 11.189], [9.119, 6.046, 15.559], [1.057, 1.199, 8.395], [6.973, 10.341, 8.406], [4.412, 6.795, 5.071], [4.245, 4.676, 7.573], [9.366, 8.758, 5.219], [4.045, 2.17, 8.156], [8.711, 2.859, 11.342], [7.913, 9.271, 5.799], [8.308, 4.665, 5.975], [7.144, 5.593, 5.172], [2.264, 9.379, 8.546], [1.634, 2.61, 10.914], [2.872, 6.86, 5.791], [5.365, 10.351, 8.048], [7.62, 5.142, 10.653], [7.734, 9.245, 7.448], [4.243, 8.834, 10.201], [6.051, 6.814, 5.586], [10.104, 2.299, 13.511], [7.751, 3.126, 5.949], [7.946, 6.708, 10.583], [0.719, 9.533, 13.258], [3.108, 9.403, 18.053], [4.996, 7.106, 12.024], [1.903, 3.441, 7.035], [1.213, 4.991, 11.602], [0.908, 4.65, 6.512], [4.877, 2.651, 14.236], [2.964, 0.139, 16.915], [0.64, 10.018, 6.53], [0.274, 8.526, 6.038], [4.538, 0.976, 7.198], [1.22, 1.286, 10.104], [1.712, 7.989, 5.401], [7.962, 7.299, 12.141], [7.059, 0.304, 16.366], [2.171, 5.722, 22.108], [9.604, 2.254, 19.873], [10.144, 2.226, 21.902], [2.011, 10.218, 15.73], [2.172, 9.222, 22.111], [2.202, 2.088, 19.459], [9.828, 5.616, 19.793], [2.428, 1.527, 17.601], [4.556, 5.594, 19.86], [8.709, 7.296, 20.039], [3.637, 9.221, 23.508], [6.302, 0.478, 22.406], [7.417, 2.229, 22.109], [4.889, 5.727, 21.924], [6.302, 7.476, 22.407], [2.636, 7.403, 13.603], [4.932, 0.475, 23.881], [0.797, 7.366, 20.152], [7.748, 3.978, 23.925], [4.491, 9.248, 19.71], [6.003, 4.103, 20.34], [8.783, 4.002, 20.197], [7.414, 9.227, 22.112], [8.784, 0.351, 20.113], [3.637, 2.22, 23.508], [8.894, 2.226, 23.489], [10.186, 7.476, 23.856], [7.746, 0.479, 23.924], [10.143, 5.725, 21.901], [3.636, 5.721, 23.506], [4.889, 9.226, 21.925], [1.102, 7.688, 15.979], [0.263, 9.445, 15.17], [2.489, 7.47, 23.925], [8.307, 9.05, 18.302], [2.489, 3.971, 23.924], [4.933, 7.472, 23.882], [1.058, 0.471, 22.389], [5.463, 3.98, 16.501], [5.899, 9.232, 16.067], [1.057, 3.971, 22.387], [3.691, 0.807, 19.932], [2.489, 0.47, 23.929], [7.469, 0.418, 18.465], [8.894, 5.725, 23.489], [5.094, 5.887, 16.232], [0.833, 3.614, 20.021], [10.188, 3.973, 23.857], [5.941, 7.5, 20.276], [10.185, 0.476, 23.857], [4.933, 3.974, 23.883], [3.725, 5.158, 14.718], [4.89, 2.228, 21.926], [0.843, 0.792, 20.185], [3.037, 6.254, 16.928], [9.807, 9.081, 19.752], [6.782, 7.363, 16.378], [2.172, 2.22, 22.111], [1.786, 7.586, 18.213], [1.057, 7.472, 22.387], [8.893, 9.225, 23.489], [5.203, 2.313, 19.841], [7.416, 5.726, 22.11], [7.692, 2.606, 15.195], [8.781, 1.881, 18.093], [7.747, 7.476, 23.923], [6.302, 3.977, 22.407], [10.142, 9.226, 21.902], [5.549, 6.018, 18.236], [9.925, 0.702, 15.811], [6.16, 0.422, 20.226], [6.669, 3.909, 12.648], [4.429, 8.27, 13.487], [4.322, 7.976, 15.468], [8.387, 0.566, 12.638], [4.96, 4.26, 13.442], [4.602, 6.314, 9.548], [5.848, 2.112, 16.047], [0.36, 5.908, 17.91], [2.215, 6.417, 15.093], [8.952, 8.645, 14.7], [7.855, 9.446, 11.702], [9.472, 2.386, 15.354], [0.467, 9.05, 18.178], [4.063, 9.856, 12.956], [6.364, 8.741, 14.014], [3.426, 7.378, 19.602], [5.783, 9.111, 18.18], [5.986, 1.901, 18.098], [0.962, 5.227, 14.263], [6.088, 5.769, 14.366], [7.873, 7.076, 14.389], [4.48, 0.368, 16.265], [3.618, 3.668, 19.562], [7.194, 7.333, 18.59], [8.454, 5.632, 18.064], [10.039, 3.828, 16.504]]}, "structure_after_r2SCAN": {"cell_angstrom": [10.5, 10.5, 29.0], "elements": "O Si Si Si O O O Si O O O O O O O Si O O Si Si O O Si O O Si O O Si O Si O Si O Si O O O Si O O O O O Si Si O O O Si O O O O Si O O Si O O O O O Si O Si O Si Si Si O O O O Hf O O O Hf Hf O Hf O Hf Hf O O Hf O O O O Hf O O O O Hf Hf O O O Hf O O Hf O O O O Hf O Hf Hf O O Hf Hf Hf O O O O O O O O O Hf O O Hf Hf Hf Hf O O O O Hf O O O O O Nb O O Nb O Zr O Nb O Zr Nb O O O O O O O O Zr O O Zr O O", "tags": "00010101100101010011101101110001011110000001000010010101011110101100010112121211111222221212111212222222112122211212121121221211112122121122211111111111111111111111111111", "positions_angstrom": [[7.743, 0.365, 5.404], [9.655, 6.299, 8.023], [7.18, 1.645, 6.28], [0.314, 5.401, 12.662], [1.966, 5.513, 5.606], [2.731, 4.206, 9.416], [10.245, 7.582, 7.238], [2.683, 9.288, 10.098], [2.523, 0.328, 10.533], [6.762, 8.245, 5.21], [7.498, 1.3, 7.858], [10.461, 0.786, 10.983], [8.402, 5.485, 7.373], [3.678, 4.088, 11.86], [0.429, 5.288, 7.945], [0.428, 8.48, 12.029], [3.124, 0.401, 6.631], [3.268, 7.054, 7.369], [5.106, 7.44, 10.452], [2.34, 3.996, 10.932], [9.239, 4.87, 12.683], [9.973, 4.476, 5.653], [8.185, 4.063, 11.66], [6.686, 7.591, 10.018], [5.882, 6.712, 7.197], [9.963, 5.161, 16.619], [9.212, 6.85, 9.479], [7.207, 10.184, 9.98], [1.796, 0.036, 7.501], [5.55, 1.588, 6.08], [4.544, 6.226, 7.955], [1.686, 8.362, 10.992], [3.195, 3.532, 8.047], [0.086, 7.0, 12.723], [9.55, 1.521, 12.125], [9.585, 8.903, 11.249], [9.534, 5.809, 15.236], [1.057, 1.199, 8.395], [6.973, 10.341, 8.406], [4.412, 6.795, 5.071], [4.245, 4.676, 7.573], [9.366, 8.758, 5.219], [4.045, 2.17, 8.156], [8.981, 2.763, 11.229], [7.913, 9.271, 5.799], [8.308, 4.665, 5.975], [7.144, 5.593, 5.172], [2.264, 9.379, 8.546], [1.578, 2.599, 10.894], [2.872, 6.86, 5.791], [5.365, 10.351, 8.048], [7.777, 5.034, 10.434], [7.734, 9.245, 7.448], [4.216, 8.756, 10.197], [6.051, 6.814, 5.586], [10.114, 2.1, 13.567], [7.751, 3.126, 5.949], [7.954, 6.636, 10.469], [0.668, 9.428, 13.294], [3.504, 9.158, 17.691], [5.014, 7.027, 11.996], [1.903, 3.441, 7.035], [1.185, 5.053, 11.368], [0.908, 4.65, 6.512], [4.984, 2.529, 13.911], [3.378, -0.186, 16.458], [0.64, 10.018, 6.53], [0.274, 8.526, 6.038], [4.538, 0.976, 7.198], [1.248, 1.239, 10.105], [1.712, 7.989, 5.401], [7.989, 7.132, 12.022], [7.475, 0.288, 15.969], [2.506, 5.534, 21.686], [9.925, 2.144, 19.454], [10.48, 2.039, 21.479], [2.343, 9.744, 15.406], [2.507, 9.035, 21.688], [2.514, 1.803, 18.958], [10.116, 5.508, 19.421], [2.83, 1.226, 17.119], [4.842, 5.337, 19.44], [9.046, 7.201, 19.635], [3.973, 9.034, 23.086], [6.637, 0.291, 21.984], [7.752, 2.042, 21.686], [5.225, 5.54, 21.502], [6.637, 7.289, 21.984], [2.728, 7.337, 13.503], [5.268, 0.288, 23.458], [1.13, 7.251, 19.748], [8.083, 3.791, 23.503], [4.901, 9.031, 19.288], [6.3, 3.899, 19.919], [9.104, 3.859, 19.818], [7.75, 9.04, 21.689], [9.1, 0.236, 19.656], [3.973, 2.033, 23.086], [9.23, 2.039, 23.067], [10.522, 7.289, 23.433], [8.082, 0.292, 23.502], [10.478, 5.538, 21.479], [3.972, 5.534, 23.084], [5.224, 9.039, 21.503], [1.258, 7.336, 15.774], [0.396, 9.197, 15.231], [2.825, 7.283, 23.502], [8.696, 8.92, 17.844], [2.825, 3.784, 23.502], [5.268, 7.285, 23.459], [1.393, 0.284, 21.967], [5.476, 3.812, 16.232], [6.589, 9.07, 15.54], [1.393, 3.784, 21.964], [4.0, 0.609, 19.533], [2.824, 0.284, 23.507], [7.757, 0.244, 18.061], [9.23, 5.538, 23.066], [5.387, 5.764, 15.908], [1.162, 3.345, 19.567], [10.523, 3.786, 23.435], [6.309, 7.406, 19.866], [10.52, 0.289, 23.434], [5.268, 3.788, 23.46], [4.009, 5.141, 14.392], [5.226, 2.041, 21.503], [1.155, 0.525, 19.742], [3.338, 6.116, 16.609], [10.179, 8.991, 19.311], [7.134, 7.106, 16.023], [2.508, 2.033, 21.688], [2.161, 7.415, 17.864], [1.392, 7.285, 21.964], [9.229, 9.038, 23.066], [5.481, 2.115, 19.44], [7.752, 5.539, 21.687], [7.82, 2.687, 15.075], [9.065, 1.802, 17.632], [8.083, 7.288, 23.501], [6.637, 3.79, 21.985], [10.478, 9.039, 21.479], [5.899, 5.86, 17.895], [10.293, 0.474, 15.785], [6.474, 0.231, 19.824], [6.76, 3.689, 12.279], [4.456, 8.325, 13.364], [4.823, 7.92, 15.237], [8.343, 0.542, 12.566], [5.118, 4.124, 13.125], [4.58, 6.249, 9.546], [6.003, 2.002, 15.698], [0.701, 5.676, 17.623], [2.371, 6.145, 14.824], [8.869, 8.504, 14.742], [7.756, 9.39, 11.718], [9.535, 2.122, 15.445], [0.804, 8.896, 17.696], [4.032, 9.889, 12.836], [6.51, 8.855, 13.486], [3.783, 7.151, 19.248], [6.215, 8.996, 17.75], [6.285, 1.712, 17.722], [1.179, 4.927, 13.962], [6.442, 5.517, 14.103], [8.217, 6.728, 14.095], [4.882, 0.101, 15.823], [3.902, 3.446, 19.122], [7.528, 7.207, 18.188], [8.772, 5.472, 17.708], [10.389, 3.617, 16.277]]}, "run_times": ["melt and quench of 2 cells with the learned potential PET-MAD, 64 runs (170 atoms): 2,002 to 7,638 s each on 4 vCPUs (AMD EPYC, Intel Xeon).", "r²SCAN relaxation, 128 runs (170 atoms): 120 to 1,322 s each on 16 vCPUs (AMD EPYC, Intel Xeon).", "HSE06 single point, 4 runs (170 atoms): 693 to 792 s each on 16 vCPUs (AMD EPYC)."]}